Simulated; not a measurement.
{"formula": "Nb2Co2Zn", "space_group": "P4/mbm", "property": "Bader charges", "method": {"name": "r²SCAN, with Bader's analysis of the density", "program": "our DFT code", "known_error": "In our tests on over 100 crystals, our DFT code's and VASP's mean charges of an element differed by 0.01 e in the median, and by about 0.3 e at most, in perchlorates, where our DFT code's match a calculation with all the electrons."}, "notes": ["A Bader charge is not an oxidation state: in a salt it's usually smaller, and in an alloy it also counts how the atoms share the space.", "Our own script averages the atoms' charges, and gives any maximum of the density on a bond between two like atoms of a non-metal or metalloid to those atoms.", "Electrons between the atoms, as in an electride, count as an atom's unless the density has a maximum there.", "The remaining notes are on the crystal's structure and ground state.", "r²SCAN puts the magnetic metals Cr, Fe and Co too low in energy beside many of their compounds, so one that has been made can seem unstable, most of all where that element is among its competing phases.", "r²SCAN can give a metal moments that are too large, or that the real one lacks, and can choose the wrong order."], "values": {"mean_charges_e": {"Nb": 1.05, "Co": -0.96, "Zn": -0.17}, "mean_basin_volumes_Å3": {"Nb": 14.0, "Co": 14.2, "Zn": 14.9}}, "structure": {"cell": {"a": 6.896, "c": 3.006}, "sites": [["Nb", "4g", 0.1713, 0.6713, 0], ["Co", "4h", 0.3714, 0.8714, 0.5], ["Zn", "2b", 0, 0, 0.5]], "relaxed_in": "r²SCAN", "starting_structure": "a calculated one from the Alexandria database"}, "ground_state": {"method": "r²SCAN", "program": "our DFT code", "energy_above_hull_meV_per_atom": 86, "magnetic_order": "antiferromagnetic"}, "run_times": {"this_property": ["Our DFT code, r²SCAN single point with Bader charges (10 atoms, 600 k-points, spin-polarised): 51 s on 16 vCPUs (AMD EPYC)."]}}